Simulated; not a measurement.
{"formula": "MoBr3", "space_group": "P6_3/mcm", "property": "relaxed structure and ground state", "method": {"name": "r²SCAN0", "program": "dft", "in_general": "The crystal is relaxed with density functional theory in a plane-wave PAW code, using r²SCAN0, a hybrid of r²SCAN with a quarter of exact exchange, with spin. DFT starts from a learned potential's guess (PET-MAD or PET-OMat) where that lies near the starting structure, and from the starting structure too where the guess goes far. A few collinear magnetic orders are tried wherever a moment survives, and the relaxation keeps the starting symmetry unless such an order lowers it. All this is at 0 K, for perfectly ordered crystals, without zero-point energy, spin–orbit coupling, a Hubbard U or long-range dispersion forces. Here r²SCAN relaxes each crystal first and searches its magnetic orders. r²SCAN0 then relaxes it again on a coarser k-mesh, and its energy is corrected to the usual mesh by the change that r²SCAN shows between the two. In HSE06, where we tested it, that leaves an error of about 2 meV per atom in an insulator, and up to 20 in a metal. Where both functionals give a crystal no moments and a gap of over 0.15 eV, and r²SCAN shows that the coarser mesh displaces its structure, that is corrected in the same way."}, "values": {"volume_Å3_per_atom": 31.94, "density_g_per_cm3": 4.36, "formation_energy_eV_per_atom": -0.997, "band_gap_eV": 4.44, "least_direct_gap_eV": 4.49, "magnetic_order": "antiferromagnetic", "net_spin_moment_μB_per_formula_unit": 0.0, "largest_atomic_spin_moment_μB": 2.15}, "structure": {"cell": {"a": 6.836, "c": 6.314}, "sites": [["Mo", "2b", 0, 0, 0], ["Br", "6g", 0.3011, 0, 0.25]], "relaxed_in": "r²SCAN0", "starting_structure": "a measured one from the Crystallography Open Database", "before_relaxation": {"space_group": "Pmmn", "origin_choice": 2, "cell": {"a": 6.077, "b": 11.442, "c": 6.605}, "sites": [["Mo", "4f", 0.0135, 0.25, 0.2461], ["Br", "2a", 0.25, 0.25, 0.9273], ["Br", "2b", 0.25, 0.75, 0.4427], ["Br", "4e", 0.25, 0.0896, 0.4069], ["Br", "4e", 0.25, 0.5955, 0.9082]]}}, "measured": ["Measured at 298 K, in space group Pmmn: a = 6.077 Å, b = 11.442 Å and c = 6.605 Å (Merlino et al., Chemistry of Materials, 2004; COD 4000455). The relaxed volume is 11.3% larger. The relaxed crystal is more symmetric than the measured one: its cell's shape differs by strains of up to 0.3%, and its atoms are displaced by up to 0.14 Å. The measured crystal has twice as many atoms in its primitive cell."], "notes_on_the_results": {"notes": ["Relaxed MoBr₃: space group P6_3/mcm, 8 atoms in the primitive cell, 31.94 Å³ per atom, 4.36 g/cm³", "The crystal began in space group Pmmn with 16 atoms in the primitive cell, and ended within 0.03 Å of this higher symmetry.", "Neighbours: Mo has 6 Br at 2.59 Å and 2 Mo at 3.16 Å [MoBr₆ octahedron, angles 87 to 93°]. Br has 2 Mo at 2.59 Å (75° apart).", "The strongest bonds, judged by their lengths, form chains, and the shortest contact between those is Br–Br at 4.15 Å.", "DFT ends in this structure both from the starting structure and from a learned potential's guess. Those two relaxations were in r²SCAN, from whose result r²SCAN0 went on.", "Formation energy: −0.997 eV per atom, from bcc Mo (space group Im-3m) and solid Br₂ (space group Cmce).", "Magnetism: antiferromagnetic, with no net moment. Spins are opposed in all of the Mo–Mo pairs at 3.16 Å. The spins form alternating (012) layers, 2.8 Å apart. The moments within atomic spheres, whose radii are about 0.4 of each atom's shortest bond and so grow with it, are Mo ±2.15 μB. r²SCAN searched the magnetic orders from 24 collinear starts, and its best with opposed spins was then relaxed in r²SCAN0, as were parallel spins. In r²SCAN0 it lies 300 meV per Mo below them. Their moments differ in size, with 1.48 μB on an atom of Mo for parallel spins and 2.15 for opposed, so they may differ in their spin state too. So that difference isn't given as the energy between orders.", "r²SCAN had relaxed the crystal to 31.34 Å³ per atom.", "Band gap (r²SCAN0): 4.44 eV, indirect. The least direct gap is 4.49 eV. That is in the zone of the magnetic cell, which is twice as large as the crystal's primitive cell and folds its bands. On this structure r²SCAN's gap is 2.10 eV, and direct."]}, "run_times": {"this_calculation": ["r²SCAN single point, 21 runs (16 atoms): from 8 s (30 k-points, light settings) to 25 s (36 k-points, spin-polarised, light settings) on 4 vCPUs (AMD EPYC), summing to 5.8 min.", "r²SCAN single point, 35 runs (spin-polarised): from 6 s (32 atoms, 15 k-points, light settings) to 27 s (32 atoms, 12 k-points, light settings) on 16 vCPUs, summing to 7.5 min.", "r²SCAN relaxation, 21 runs: from 8 s (16 atoms, 80 k-points, 2 steps) to 3.1 min (32 atoms, 40 k-points, spin-polarised, 2 steps) on 16 vCPUs, summing to 14 min.", "r²SCAN single point (16 atoms, 24 k-points, spin-polarised, light settings): 51 s on 4 vCPUs (AMD EPYC).", "r²SCAN0 single point, 2 runs (16 atoms, 18 k-points, spin-polarised): 35 to 64 s each on 16 vCPUs (AMD EPYC).", "PBEsol+U single point, 6 runs (16 atoms, 8 k-points, spin-polarised): 7 to 17 s each on 4 vCPUs (AMD EPYC), summing to 76 s.", "r²SCAN0 single point, 2 runs (16 atoms, 18 k-points, spin-polarised): 3.1 to 3.6 min each on 16 vCPUs.", "PBEsol+U single point (16 atoms, 8 k-points, spin-polarised): 7 s on 4 vCPUs (AMD EPYC).", "PBEsol+U search for the lowest filling of the orbitals (16 atoms, 8 k-points, spin-polarised, light settings): 2.1 min on 4 vCPUs (AMD EPYC).", "r²SCAN0 relaxation, 2 runs (16 atoms, 18 k-points, spin-polarised): 4.1 min (6 steps) and 4.2 min (7 steps) on 16 vCPUs.", "r²SCAN single point with band energies, 6 runs (16 atoms, 72 k-points, spin-polarised): from 19 s (bands at 6 k-points) to 66 s (bands at 59 k-points) on 16 vCPUs, summing to 4.1 min.", "r²SCAN0 single point with band energies (16 atoms, 18 k-points, bands at 2 k-points, spin-polarised): 68 s on 16 vCPUs (AMD EPYC).", "Together these used 12 vCPU-hours."]}}